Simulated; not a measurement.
{"formula": "La3BiTe6", "space_group": "Cmc2_1", "property": "refractive index and optical absorption", "method": {"name": "r²SCAN+rVV10 by independent particles, moved to HSE06's gap, without excitons, local fields, phonons or spin–orbit coupling", "program": "dft", "known_error": "In our tests on 54 crystals with direct gaps over 1.2 eV, it missed the refractive index measured below the gap by 3% on average, while Abbe numbers were about a quarter too high, and absorption near the edge was often only half the measured."}, "notes": ["If p, d or f levels of Bi and Te form a band edge, spin–orbit coupling mixes them, which can brighten a weak or forbidden transition, though not one that parity forbids, and can shrink the spread between polarisations. r²SCAN+rVV10 misplaces the f levels of La, so the transitions from or to them are unreliable.", "The onsets share the error of HSE06's gap. In our tests on 56 compounds of Tl, Pb or Bi, HSE06 without spin–orbit coupling missed the measured gap by 0.5 eV on average, and was usually too wide.", "Coordinates of k are in the reciprocal axes of the conventional cell.", "The remaining notes are on the crystal's structure and ground state.", "The ground state's band edges weren't searched for again with spin–orbit coupling, so its gap with that may be too wide. The ground state's two gaps alone don't show whether spin–orbit coupling has inverted the bands.", "Without spin–orbit coupling, the gap in r²SCAN+rVV10 of a compound of Pb, Bi or Po can be far wider than the real one, as it is in PbTe and Bi₂Te₃.", "With spin–orbit coupling a gap in r²SCAN+rVV10 is usually too narrow, unless the bands are inverted, so it needn't be nearer the real one than the gap without."], "caution": "Some of these results are doubtful; see the notes after them.", "structure": {"cell": {"a": 12.348, "b": 15.447, "c": 7.78}, "sites": [["La", "4a", 0, 0.094, 0], ["La", "8b", 0.182, 0.4009, 0.1134], ["Bi", "4a", 0, 0.3233, 0.6282], ["Te", "4a", 0, 0.2648, 0.2577], ["Te", "4a", 0, 0.4946, 0.8697], ["Te", "8b", 0.1655, 0.0367, 0.3034], ["Te", "8b", 0.1703, 0.2362, 0.8277]], "relaxed_in": "r²SCAN+rVV10", "starting_structure": "a calculated one from the Alexandria database"}, "values": {"refractive_index_at_long_wavelengths": 3.19, "electronic_permittivity": 10.2, "refractive_index_at_589_nm": 3.79, "refractive_index_at_589_nm_by_polarisation": {"along a": 3.82, "along b": 3.53, "along c": 4.03}, "birefringence_at_long_wavelengths": 0.316, "birefringence_at_589_nm": 0.502, "abbe_number": null, "onset_of_direct_absorption_at_1_per_μm_eV": 1.51, "onset_above_band_gap_eV": 0.44, "onset_of_direct_absorption_at_10_per_μm_eV": 1.78, "direct_absorption_at_589_nm_per_μm": 15, "efficiency_of_an_ideal_solar_cell_0.5_μm_thick_by_direct_absorption_percent": 20.5}, "ground_state": {"method": "r²SCAN+rVV10", "program": "dft", "energy_above_hull_meV_per_atom": 87, "magnetic_order": "none"}, "notes_on_the_results": {"notes": ["Every transition is moved up by 0.27 eV, which makes the least direct gap 1.11 eV, as in HSE06. The band gap in HSE06 is 1.07 eV, and without phonons nothing is absorbed between the two.", "The transition across r²SCAN+rVV10's least direct gap, at the zone-boundary point k = (0, 1, 0), is forbidden or nearly so: its Kane energy 2|p|²/m is under 0.01 eV. The first transition at that point whose mean Kane energy is 1 eV or more lies 0.77 eV higher.", "Direct absorption that is under 1 per μm, but can still matter in a thick piece, begins at the least direct gap of 1.11 eV.", "Some polarisation reaches 1 per μm at 1.49 eV, and at 1.65 eV all of them do, a spread of 0.16 eV. By axis, it is first reached at 1.65 eV along a, 1.49 eV along b and 1.58 eV along c.", "Up to 8 eV, the mean ε₂, smoothed by 0.1 eV, has a peak of 13 at 3.3 eV.", "Light of 589 nm lies above the direct gap, so the index there is the real part of a complex one, which we haven't tested and which can change fast with the wavelength. The mean index rises by 0.1478 from 656 to 486 nm, for an Abbe number of 18.9, which doesn't count, since the crystal absorbs at or near those wavelengths.", "Sunlight (AM1.5G) offers 44.9 mA/cm² above the band gap of 1.07 eV, of which a film 500 nm thick on a mirror, with no reflection at its front, absorbs 29.1. With only the radiative loss of a perfect absorber with that gap, a film's efficiency would be 20.5%.", "Spin–orbit coupling, which is left out, narrows the least direct gap by 0.25 eV, and may move the onsets by as much. A solar cell's efficiency could be far from this one.", "Spin–orbit coupling may invert these bands, which would make this spectrum's edge false."]}, "run_times": {"this_property": ["HSE06 single point with band energies (20 atoms, 16 k-points, bands at 1 k-point): 44 s on 32 vCPUs (Intel Xeon).", "r²SCAN+rVV10 single point with independent-particle optics (20 atoms, 54 k-points, 341 bands, k·p interpolation between the k-points): 2.2 min on 16 vCPUs (Intel Xeon).", "r²SCAN+rVV10 single point with independent-particle optics (20 atoms, 54 k-points, 1 k-point for the optics, 107 empty bands): 88 s on 16 vCPUs (Intel Xeon).", "Together these used 83 vCPU-minutes."]}}